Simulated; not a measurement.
{"title": "First ligand exchange, on hydroxylated monoclinic HfO₂(-111), with 2.3 terminal OH, 2.3 bridging OH and 2.3 H₂O per nm²: ZnEt₂ binds at O–H and loses Et as C₂H₆", "sort": "first ligand exchange", "process": "Steps of this sort occur in a precursor's half-cycle of atomic layer deposition. These molecules and this surface are one of many combinations that were calculated for comparison, and need not be a working process.", "equation": "O–H* + ZnEt₂ → O–ZnEt* + C₂H₆", "notation": "A star marks what is bound to the surface. Et is ethyl.", "surface": "hydroxylated monoclinic HfO₂(-111), with 2.3 terminal OH, 2.3 bridging OH and 2.3 H₂O per nm²", "molecules": ["ZnEt₂, diethylzinc (DEZ)", "C₂H₆, ethane"], "series": [{"series": "on several surfaces: ZnEt₂ binds at X–H and loses Et as C₂H₆", "what_changes": "the surface", "here": "hydroxylated monoclinic HfO₂(-111), with 2.3 terminal OH, 2.3 bridging OH and 2.3 H₂O per nm²"}], "method": {"slab": "The slab was cut from the bulk crystal, with 3 trilayers, of which the lowest is held. Water was partly split on it, at places that were sought with the learned potential PET-MAD and ranked in r²SCAN+rVV10. Its back has the same ending, which is held too. The cell has r²SCAN+rVV10's own lattice constants. For this record DFT relaxed all but the 54 held atoms of the slab's 144 (Hf₃₆H₂₄O₈₄), in a periodic cell of 11.87 by 12.09 Å at 114° (1.31 nm²) that is 27.5 Å high.", "dft": "Plane-wave PAW DFT in our DFT code, with a cutoff of 540 eV (around which the plane waves fade out), the Γ point alone, Gaussian smearing of 0.01 eV and a dipole correction. Each gas is one molecule in a box, at the same cutoff. Structures were converged on r²SCAN+rVV10's own forces, to 0.03 eV/Å unless a doubt says otherwise, by our optimiser, in which a learned potential only chooses the next point. Each energy is then a single point with a search for lower electronic states, magnetic ones included. The values in HSE06-D3(BJ), rev-vdW-DF2, RPBE and ωB97M-V are such single points on r²SCAN+rVV10's structures, and not those methods' own minima or saddles. RPBE has no dispersion term, so can put a state that dispersion binds, as it does a large adsorbed molecule, far too high.", "search": "Paths were searched with the potential PET-MAD (PET-MAD-S 1.6, learned from r²SCAN without spin), with D3(BJ) added. From 30 choices of reacting atoms it relaxed 224 poses with the bonds half made, tried to climb from 32 of them to saddles, and drove the bonds from 20 other starts, and found 47 paths, repeats included. The choices were of these sorts: at an OH₂ bonded to one Hf, with that group's own hydrogen; at an OH bonded to one Hf, with that group's own hydrogen; at an OH bonded to two Hf, with that group's own hydrogen; at an OH₂ bonded to one Hf, with the proton of a neighbour, an OH bonded to one Hf; at an OH bonded to two Hf, with the proton of a neighbour, an OH bonded to one Hf; at an OH₂ bonded to one Hf, with the proton of a neighbour, an OH bonded to two Hf; at an OH bonded to one Hf, with the proton of a neighbour, an OH₂ bonded to one Hf; at an OH bonded to one Hf, with the proton of a neighbour, an OH bonded to two Hf; and 5 more. A second learned potential made 192 further searches for saddles and relaxed 200 poses of the adsorbed gas. 11 of the lowest paths were then tried in DFT. The record gives one that runs downhill from the gas if there is one, and otherwise the lowest, preferring those without side reactions. Each saddle has a negative curvature in DFT, and was followed down on both sides. A lower path, or another reaction altogether, may exist. Any barrier between the gas and the path's start wasn't searched for in DFT.", "zero_point_terms": "They are harmonic, from the vibrations of 19 atoms at and around the reacting bonds, with all the others held. Each is for r²SCAN+rVV10's own states, and needn't suit a method whose value is between others.", "warnings": "The optimiser's points go through the program's interface for dynamics, which can warn of a trajectory's energy whenever the search jumps to an unrelated structure. A real change of electronic state at a given structure shows against its single point, and is then listed as a doubt."}, "known_errors": ["This sort of step missed our check against measurements. Against 4 measured apparent activation energies, of silanes with silica's OH and of water with Al–CH₃, with zero-point terms added, r²SCAN+rVV10 was off by 0.27 eV on average (31% of their mean size), and too low in 2. On the same structures the error was 0.26 eV (30%) in HSE06-D3(BJ), 0.28 eV (33%) in rev-vdW-DF2, 0.48 eV (56%) in RPBE. Of 5 differences over 0.3 eV between those cases, r²SCAN+rVV10 had the right sign in 3, and was off by 0.45 eV (55%) on average. One reference was measured in supercritical CO₂, and one is our slope through two measured rates. No barrier of a metal precursor, or on a nitride, was checked. As a rough test of energies, one molecule's ligand exchanges in r²SCAN+rVV10 released this share of a whole cycle's measured heat, which includes the film's condensation: 72% for Al₂O₃.", "In 97 random steps of this kind, searched with one potential, a second search with twice the tries found a path more than 0.1 eV lower, or one with no barrier, in 16, where barriers averaged 0.9 eV. Three slower ones hadn't ended, and neither search can find a mechanism that wasn't among its routes.", "On our structures, mostly of non-metals, VASP's single points repeated 133 of r²SCAN+rVV10's barriers to 0.008 eV on average (1% of their mean size), and 159 reaction energies to 0.012 eV (1%). A finer k-mesh moved such values by under 0.01 eV on average (under 1%), and by 0.17 eV at most.", "Energies are electronic ones, extrapolated to no smearing, with no zero-point, thermal or entropy terms and no spin–orbit coupling. They hold for this slab and coverage, and the slab's size wasn't varied for this case."], "reacting_bonds": {"site_and_mechanism": "at an OH₂ bonded to one Hf, with that group's own hydrogen", "bonds_to_form": ["H139–C147", "Zn145–O133"], "bonds_to_break": ["O133–H139", "Zn145–C147"]}, "outcome": "One saddle was found on the path.", "values": [{"quantity": "barrier", "definition": "The energy of the saddle less that of the path's start.", "eV": {"r²SCAN+rVV10": 0.54, "HSE06-D3(BJ)": 0.58, "rev-vdW-DF2": 0.53, "RPBE": 0.49, "ωB97M-V": 0.67}, "agreement": "The slab's 4 methods with dispersion span 0.14 eV, or 26% of r²SCAN+rVV10's value.", "zero_point_term_to_add_eV": {"r²SCAN+rVV10": -0.13}}, {"quantity": "saddle's energy from the gas", "definition": "The energy of the saddle less that of the reactants apart. It's negative where the saddle lies below the gas's level.", "eV": {"r²SCAN+rVV10": -0.62, "HSE06-D3(BJ)": -0.55, "rev-vdW-DF2": -0.07, "RPBE": 1.51, "ωB97M-V": -0.45}, "agreement": "The slab's 4 methods with dispersion agree on the sign, and span 0.55 eV, or 89% of r²SCAN+rVV10's value. RPBE, without dispersion, has the opposite sign to r²SCAN+rVV10.", "zero_point_term_to_add_eV": {"r²SCAN+rVV10": -0.08}}, {"quantity": "reverse barrier", "definition": "The energy of the saddle less that of the path's end.", "eV": {"r²SCAN+rVV10": 1.49, "HSE06-D3(BJ)": 1.57, "rev-vdW-DF2": 1.62, "RPBE": 2.14, "ωB97M-V": 1.64}, "agreement": "The slab's 4 methods with dispersion span 0.15 eV, or 10% of r²SCAN+rVV10's value.", "zero_point_term_to_add_eV": {"r²SCAN+rVV10": -0.12}}, {"quantity": "largest rise", "definition": "Each method's own largest rise from one state to a later one, between the reactants and the products, among the states that it calculated. In r²SCAN+rVV10 it's from the path's start to the saddle.", "eV": {"r²SCAN+rVV10": 0.54, "HSE06-D3(BJ)": 0.58, "rev-vdW-DF2": 0.53, "RPBE": 1.51, "ωB97M-V": 0.67}, "agreement": "The slab's 4 methods with dispersion span 0.14 eV, or 26% of r²SCAN+rVV10's value.", "zero_point_term_to_add_eV": {"r²SCAN+rVV10": -0.13}}, {"quantity": "adsorption energy", "definition": "The energy of the path's start less that of the reactants apart. It's negative where the gas binds, before it reacts. Only places near the reacting sites were searched.", "eV": {"r²SCAN+rVV10": -1.15, "HSE06-D3(BJ)": -1.13, "rev-vdW-DF2": -0.6, "RPBE": 1.03, "ωB97M-V": -1.11}, "agreement": "The slab's 4 methods with dispersion agree on the sign, and span 0.55 eV, or 48% of r²SCAN+rVV10's value. RPBE, without dispersion, has the opposite sign to r²SCAN+rVV10.", "zero_point_term_to_add_eV": {"r²SCAN+rVV10": 0.05}}, {"quantity": "reaction energy", "definition": "The energy of the products apart less that of the reactants apart. It's negative where the step releases energy. The surface after was relaxed from this path's end, and may not be in its lowest form.", "eV": {"r²SCAN+rVV10": -1.84, "HSE06-D3(BJ)": -1.84, "rev-vdW-DF2": -1.48, "RPBE": -0.81, "ωB97M-V": -1.81}, "agreement": "The slab's 4 methods with dispersion agree on the sign, and span 0.36 eV, or 20% of r²SCAN+rVV10's value. RPBE, without dispersion, has the same sign as r²SCAN+rVV10.", "zero_point_term_to_add_eV": {"r²SCAN+rVV10": 0.0}}, {"quantity": "reaction energy to the lowest product found", "definition": "The same equation's energy, to the lowest product of a separate search over sites and conformers, which a learned potential proposed and DFT relaxed. No path to that product was calculated. This case's series take this value. Its route or site, before it relaxed: at an OH₂ bonded to one Hf, with that group's own hydrogen, from a start that also touches an OH bonded to one Hf. In it O130 is bonded to H142, Zn145 and Hf103; O134 is bonded to H138, Zn145 and Hf112; Zn145 is bonded to C154, O134, O130 and O109.", "eV": {"r²SCAN+rVV10": -2.01, "HSE06-D3(BJ)": -1.97, "rev-vdW-DF2": -1.56, "RPBE": -0.79, "ωB97M-V": -2.0}, "agreement": "The slab's 4 methods with dispersion agree on the sign, and span 0.45 eV, or 22% of r²SCAN+rVV10's value. RPBE, without dispersion, has the same sign as r²SCAN+rVV10."}, {"quantity": "reaction energy before anything leaves", "definition": "The energy of the path's end less that of the reactants apart.", "eV": {"r²SCAN+rVV10": -2.1, "HSE06-D3(BJ)": -2.12, "rev-vdW-DF2": -1.69, "RPBE": -0.63, "ωB97M-V": -2.08}, "agreement": "The slab's 4 methods with dispersion agree on the sign, and span 0.43 eV, or 20% of r²SCAN+rVV10's value. RPBE, without dispersion, has the same sign as r²SCAN+rVV10.", "zero_point_term_to_add_eV": {"r²SCAN+rVV10": 0.04}}, {"quantity": "desorption energy of what leaves", "definition": "The energy of the products apart less that of the path's end. It includes the surface's relaxation afterwards, and no barrier to it was searched for.", "eV": {"r²SCAN+rVV10": 0.26, "HSE06-D3(BJ)": 0.29, "rev-vdW-DF2": 0.2, "RPBE": -0.18, "ωB97M-V": 0.27}, "agreement": "The slab's 4 methods with dispersion agree on the sign, and span 0.09 eV, or 35% of r²SCAN+rVV10's value. RPBE, without dispersion, has the opposite sign to r²SCAN+rVV10.", "zero_point_term_to_add_eV": {"r²SCAN+rVV10": -0.03}}], "rate_constants": {"about": "log₁₀ of rates in s⁻¹ over one saddle at one site, by harmonic transition-state theory. Each takes its method's energies, and r²SCAN+rVV10's quantum vibrations of the atoms that the zero-point terms cover, with those under 50 cm⁻¹ raised to that. The spread is that of the methods with dispersion. It isn't the whole error, since tunnelling, other paths, anharmonic motion and the other atoms' entropy are left out. None is given where a barrier is too low for the theory, or from a molecule that the method binds by under 3kT. They haven't been checked against measurements, and aren't rates of growth or etching.", "tables": [{"of": "From the gas over the saddle. It's for a free site and an ideal gas at 1 Torr, and holds while adsorbed molecules mostly desorb again. None is given where they would mostly fill the site.", "rates": [{"celsius": 100, "log10_per_second": {"r²SCAN+rVV10": null, "HSE06-D3(BJ)": null, "rev-vdW-DF2": 0.4, "RPBE": -21.0, "ωB97M-V": null}}, {"celsius": 200, "log10_per_second": {"r²SCAN+rVV10": null, "HSE06-D3(BJ)": null, "rev-vdW-DF2": 0.0, "RPBE": -16.8, "ωB97M-V": 4.0}}, {"celsius": 300, "log10_per_second": {"r²SCAN+rVV10": null, "HSE06-D3(BJ)": 4.1, "rev-vdW-DF2": -0.2, "RPBE": -14.1, "ωB97M-V": 3.1}}, {"celsius": 400, "log10_per_second": {"r²SCAN+rVV10": 3.8, "HSE06-D3(BJ)": 3.3, "rev-vdW-DF2": -0.3, "RPBE": -12.1, "ωB97M-V": 2.5}, "spread_in_decades": 4.1}]}, {"of": "From the path's start over the saddle. The molecule can desorb instead, so this doesn't rank gases by how readily they react.", "rates": [{"celsius": 100, "log10_per_second": {"r²SCAN+rVV10": 7.3, "HSE06-D3(BJ)": 6.7, "rev-vdW-DF2": 7.4, "RPBE": null, "ωB97M-V": 5.5}, "spread_in_decades": 1.9}, {"celsius": 200, "log10_per_second": {"r²SCAN+rVV10": 8.5, "HSE06-D3(BJ)": 8.0, "rev-vdW-DF2": 8.6, "RPBE": null, "ωB97M-V": 7.1}, "spread_in_decades": 1.5}, {"celsius": 300, "log10_per_second": {"r²SCAN+rVV10": 9.3, "HSE06-D3(BJ)": 8.9, "rev-vdW-DF2": 9.4, "RPBE": null, "ωB97M-V": 8.1}, "spread_in_decades": 1.3}, {"celsius": 400, "log10_per_second": {"r²SCAN+rVV10": 9.9, "HSE06-D3(BJ)": 9.5, "rev-vdW-DF2": 9.9, "RPBE": null, "ωB97M-V": 8.9}, "spread_in_decades": 1.0}]}, {"of": "Backwards from the path's end over the saddle. The molecule can desorb instead, so this doesn't rank gases by how readily they react.", "rates": [{"celsius": 100, "log10_per_second": {"r²SCAN+rVV10": -7.8, "HSE06-D3(BJ)": -9.0, "rev-vdW-DF2": -9.6, "RPBE": null, "ωB97M-V": -9.9}, "spread_in_decades": 2.1}, {"celsius": 200, "log10_per_second": {"r²SCAN+rVV10": -4.0, "HSE06-D3(BJ)": -4.9, "rev-vdW-DF2": -5.4, "RPBE": null, "ωB97M-V": -5.6}, "spread_in_decades": 1.6}, {"celsius": 300, "log10_per_second": {"r²SCAN+rVV10": -1.5, "HSE06-D3(BJ)": -2.2, "rev-vdW-DF2": -2.6, "RPBE": null, "ωB97M-V": -2.8}, "spread_in_decades": 1.3}, {"celsius": 400, "log10_per_second": {"r²SCAN+rVV10": 0.3, "HSE06-D3(BJ)": -0.3, "rev-vdW-DF2": null, "RPBE": null, "ωB97M-V": -0.8}}]}]}, "notes": ["The first path began above the adsorbed complex, and had its top at -0.55 eV from the reactants apart in r²SCAN+rVV10. So the potential also drove the step's bonds from that complex, and DFT tried the lowest of those paths. This record gives the second path. The first's last energy is -1.38 eV."], "states": {"about": "All of these are r²SCAN+rVV10's, unless a key names another method. An atom's number is its place in the cell, and a bonded neighbour is any atom within about 1.3 times the sum of the covalent radii, which at a saddle can be a mere contact. Energies count from the surface before the step, with any arriving gas far away. An imaginary wavenumber is from DFT's curvature along a direction that the optimiser's model gave, so its size is a lower limit. Stiff vibrations are the harmonic ones above 1300 cm⁻¹, of the atoms around the reacting bonds alone. A slab's gap and edges are those of the whole thin slab at its k-points, surface states and underside included, so they aren't the material's own. Where a molecule has no bound empty level, its LUMO is a state of its box. The dipole is the whole cell's, and is positive where its positive end is on top.", "in_order": [{"state": "the surface before the step", "is": "a minimum", "lengths_Å": {"O133–H139": 0.97}, "stiff_vibrations_per_cm": [1666, 2904, 3740], "bonded_neighbours_Å": {"O133": "H139 0.97, H136 1.01, Hf114 2.29", "H139": "O133 0.97"}, "bader_charges_e": {"O133": -1.24, "H139": 0.6}, "gap_eV": {"r²SCAN+rVV10": 4.85, "HSE06-D3(BJ)": 5.89}, "band_edges_from_the_vacuum_eV": {"r²SCAN+rVV10": {"highest_filled": -6.57, "lowest_empty": -1.72}, "HSE06-D3(BJ)": {"highest_filled": -7.28, "lowest_empty": -1.39}}, "dipole_e_Å": 0.0}, {"state": "the arriving gas", "is": "a molecule of ZnC₄H₁₀", "lengths_Å": {"Zn145–C147": 1.93}, "bonded_neighbours_Å": {"Zn145": "C154 1.93, C147 1.93", "C147": "H152 1.10, H151 1.10, C146 1.53, Zn145 1.93"}, "bader_charges_e": {"Zn145": 0.78, "C147": -0.31}, "homo_lumo_gap_eV": {"r²SCAN+rVV10": 5.15, "HSE06-D3(BJ)": 5.59}}, {"state": "the path's start", "is": "a minimum", "energy_eV": -1.15, "lengths_Å": {"H139–C147": 2.2, "Zn145–O133": 3.16, "O133–H139": 0.97, "Zn145–C147": 1.98}, "bonded_neighbours_Å": {"O133": "H139 0.97, H136 1.01, Hf114 2.26", "H139": "O133 0.97", "Zn145": "C147 1.98, C154 2.07, O118 2.10, O130 2.12", "C147": "H152 1.10, H151 1.10, C146 1.53, Zn145 1.98"}, "bader_charges_e": {"O133": -1.28, "H139": 0.6, "Zn145": 0.98, "C147": -0.31, "sum over the atoms from the gas": 0.04}, "gap_eV": {"r²SCAN+rVV10": 3.87, "HSE06-D3(BJ)": 4.74}, "dipole_e_Å": 0.01, "other_bonds_since_the_reactants": "Hf116–C154, Hf116–H159, O118–Zn145 and O130–Zn145 formed"}, {"state": "the saddle", "is": "a saddle", "energy_eV": -0.62, "lengths_Å": {"H139–C147": 1.37, "Zn145–O133": 2.82, "O133–H139": 1.28, "Zn145–C147": 2.13}, "angles_deg": {"O133–H139–C147": 162, "Zn145–C147–H139": 65, "H139–O133–Zn145": 38, "C147–Zn145–O133": 62}, "imaginary_wavenumber_per_cm": 1077, "bonded_neighbours_Å": {"O133": "H136 0.97, Hf114 2.12", "H139": "C147 1.37", "Zn145": "C154 2.02, C147 2.13, O118 2.02, O130 2.09", "C147": "H152 1.09, H151 1.10, H139 1.37, C146 1.53, Zn145 2.13"}, "bader_charges_e": {"O133": -1.28, "H139": 0.43, "Zn145": 1.07, "C147": -0.37}, "gap_eV": {"r²SCAN+rVV10": 4.34, "HSE06-D3(BJ)": 5.25}, "dipole_e_Å": 0.17, "other_bonds_since_the_reactants": "Hf116–C154, O118–Zn145 and O130–Zn145 formed"}, {"state": "the path's end", "is": "a minimum", "energy_eV": -2.1, "lengths_Å": {"H139–C147": 1.09, "Zn145–O133": 1.89, "O133–H139": 2.8, "Zn145–C147": 3.79}, "bonded_neighbours_Å": {"O133": "H136 0.98, Zn145 1.89, Hf114 2.15", "H139": "C147 1.09", "Zn145": "O133 1.89, O118 2.13, C154 1.96", "C147": "H139 1.09, H152 1.09, H151 1.09, C146 1.52"}, "bader_charges_e": {"O133": -1.29, "H139": 0.0, "Zn145": 1.05, "C147": 0.05}, "gap_eV": {"r²SCAN+rVV10": 4.27, "HSE06-D3(BJ)": 5.19}, "dipole_e_Å": -0.05, "other_bonds_since_the_reactants": "O118–Zn145 formed"}, {"state": "the surface after the step", "is": "a minimum", "lengths_Å": {"Zn145–O133": 1.9}, "bonded_neighbours_Å": {"O133": "H136 0.98, Zn145 1.90, Hf114 2.15", "Zn145": "O133 1.90, O118 2.13, C154 1.96"}, "bader_charges_e": {"O133": -1.29, "Zn145": 1.05}, "gap_eV": {"r²SCAN+rVV10": 4.25, "HSE06-D3(BJ)": 5.17}, "band_edges_from_the_vacuum_eV": {"r²SCAN+rVV10": {"highest_filled": -6.04, "lowest_empty": -1.79}, "HSE06-D3(BJ)": {"highest_filled": -6.62, "lowest_empty": -1.45}}, "dipole_e_Å": -0.06, "other_bonds_since_the_reactants": "O118–Zn145 formed"}, {"state": "the leaving gas", "is": "a molecule of C₂H₆", "lengths_Å": {"H139–C147": 1.09}, "bonded_neighbours_Å": {"H139": "C147 1.09", "C147": "H139 1.09, H151 1.09, H152 1.09, C146 1.52"}, "bader_charges_e": {"H139": -0.02, "C147": 0.06}, "homo_lumo_gap_eV": {"r²SCAN+rVV10": 8.37, "HSE06-D3(BJ)": 8.77}}]}, "structures": {"about": "Positions in Å of the reacting groups and the atoms that hold them, with the vacuum along +z. The slab is periodic in its plane, so two bonded atoms may be printed a cell apart. The minima and saddles are r²SCAN+rVV10's.", "the path's start": "Hf114 4.49 3.20 14.99; Hf116 5.02 7.25 15.28; O118 4.02 5.22 15.56; O130 2.05 6.49 16.82; O133 5.12 2.89 17.14; H136 6.03 2.46 17.21; H139 4.99 3.57 17.82; Zn145 3.90 5.77 17.59; C146 2.25 3.59 18.66; C147 3.42 4.51 19.04; H148 2.56 2.86 17.90; H149 1.43 4.19 18.25; H150 1.85 3.03 19.50; H151 3.10 5.19 19.84; H152 4.22 3.92 19.50; C153 3.95 8.43 18.65; C154 4.91 7.55 17.85; H155 4.47 9.18 19.25; H156 3.33 7.84 19.34; H157 3.28 8.98 17.99; H158 5.64 7.09 18.54; H159 5.57 8.23 17.28", "the saddle": "Hf114 4.49 3.20 15.04; Hf116 5.03 7.26 15.21; O118 4.01 5.27 15.53; O130 2.04 6.37 16.90; O133 4.97 3.18 17.10; H136 5.78 2.70 17.34; H139 4.38 3.92 17.97; Zn145 3.96 5.79 17.48; C146 2.26 3.54 18.75; C147 3.54 4.33 18.97; H148 2.46 2.64 18.15; H149 1.52 4.16 18.22; H150 1.78 3.22 19.68; H151 3.32 5.27 19.49; H152 4.20 3.81 19.68; C153 3.89 8.41 18.73; C154 4.88 7.51 17.97; H155 4.41 9.19 19.29; H156 3.28 7.84 19.43; H157 3.22 8.92 18.03; H158 5.63 7.10 18.67; H159 5.50 8.17 17.34", "the path's end": "Hf114 4.49 3.19 15.02; Hf116 4.99 7.23 15.07; O118 4.03 5.36 15.56; O130 1.60 5.36 16.85; O133 5.03 3.35 17.09; H136 5.82 2.82 17.30; H139 2.51 2.79 18.18; Zn145 4.94 5.20 17.48; C146 0.86 3.26 19.53; C147 2.33 3.06 19.23; H148 0.28 2.36 19.30; H149 0.44 4.08 18.93; H150 0.69 3.51 20.58; H151 2.91 3.97 19.43; H152 2.76 2.27 19.84; C153 3.28 7.27 18.94; C154 4.70 6.75 18.66; H155 3.30 8.12 19.62; H156 2.64 6.51 19.40; H157 2.78 7.61 18.02; H158 5.19 6.50 19.61; H159 5.29 7.57 18.24"}, "run_times": ["search for the step's paths with the learned potential PET-MAD and D3(BJ) (159 atoms): 4,159 s on 16 vCPUs (Intel Xeon).", "first guesses at the step's saddles with the learned potential PET-MAD and D3(BJ) (159 atoms): 795 s on 16 vCPUs (AMD EPYC).", "searches for saddles and their ends with a learned potential, and not DFT, 3 runs (159 atoms): 29 to 313 s each on one shared H100.", "turning groups about their bonds, with no energies: 3 s on 4 vCPUs (AMD EPYC).", "relaxations with a learned potential, and not DFT, 2 runs (151 to 159 atoms): 49 to 62 s each on one shared H100.", "checks of the proposed structures with the learned potential PET-MAD and D3(BJ), 2 runs (159 atoms): 65 to 1,135 s each on 8 vCPUs (AMD EPYC).", "r²SCAN+rVV10 relaxation in our DFT code, with the learned potential PET-MAD choosing the steps, 12 runs (144 to 159 atoms): 61 to 209 s each on 16 vCPUs (AMD EPYC, AMD EPYC 9755, Intel Xeon).", "r²SCAN+rVV10 single point in our DFT code, with a search for lower electronic states, 18 runs (144 to 159 atoms): 134 to 577 s each on 16 vCPUs (AMD EPYC, AMD EPYC 9755, Intel Xeon, Intel Xeon 6975P-C).", "r²SCAN+rVV10 relaxation of a molecule in our DFT code, with the learned potential PET-MAD choosing the steps, 5 runs (8 to 15 atoms): 14 to 39 s each on 8 vCPUs (AMD EPYC, AMD EPYC 9755).", "r²SCAN+rVV10 single point of a molecule in our DFT code, with a search for lower electronic states, 5 runs (8 to 15 atoms): 21 to 60 s each on 8 vCPUs (AMD EPYC, AMD EPYC 9755, Intel Xeon).", "r²SCAN+rVV10 search for saddles and their ends in our DFT code, with the learned potential PET-MAD choosing the steps, 2 runs (159 atoms): 1,085 to 2,750 s each on 16 vCPUs (AMD EPYC, AMD EPYC 9755).", "search for the lowest product with the learned potential PET-MAD and D3(BJ) (159 atoms): 834 s on 16 vCPUs (AMD EPYC).", "relaxations with the learned potential PET-MAD and D3(BJ) (151 atoms): 112 s on 16 vCPUs (AMD EPYC).", "rev-vdW-DF2 single point in our DFT code, with a search for lower electronic states, 2 runs (144 to 151 atoms): 67 to 90 s each on 16 vCPUs (AMD EPYC).", "RPBE single point in our DFT code, with a search for lower electronic states, 2 runs (144 to 151 atoms): 99 to 205 s each on 16 vCPUs (Intel Xeon).", "HSE06-D3(BJ) single point in our DFT code, with a search for lower electronic states, 2 runs (144 to 151 atoms): 28 s each on one H100.", "ωB97M-V single point in our DFT code, with a search for lower electronic states, 2 runs (144 to 151 atoms): 49 to 67 s each on one H100.", "rev-vdW-DF2 single point of a molecule in our DFT code, with a search for lower electronic states, 3 runs (8 to 15 atoms): 12 to 26 s each on 8 vCPUs (AMD EPYC, Intel Xeon).", "RPBE single point of a molecule in our DFT code, with a search for lower electronic states, 3 runs (8 to 15 atoms): 7 to 13 s each on 8 vCPUs (AMD EPYC, Intel Xeon).", "HSE06-D3(BJ) single point of a molecule in our DFT code, with a search for lower electronic states, 3 runs (8 to 15 atoms): 20 to 31 s each on 8 vCPUs (AMD EPYC, Intel Xeon).", "ωB97M-V single point of a molecule in our DFT code, with a search for lower electronic states, 3 runs (8 to 15 atoms): 33 to 85 s each on 8 vCPUs (AMD EPYC, Intel Xeon).", "rev-vdW-DF2 single points on 4 structures in our DFT code, with a search for lower electronic states, 2 runs (159 atoms): 546 to 585 s each on 16 vCPUs (AMD EPYC 9755, Intel Xeon).", "RPBE single points on 4 structures in our DFT code, with a search for lower electronic states, 2 runs (159 atoms): 182 to 404 s each on 16 vCPUs (AMD EPYC, AMD EPYC 9755).", "HSE06-D3(BJ) single points on 4 structures in our DFT code, with a search for lower electronic states (159 atoms): 2,166 s on 16 vCPUs (AMD EPYC).", "ωB97M-V single points on 4 structures in our DFT code, with a search for lower electronic states (159 atoms): 9,778 s on 16 vCPUs (AMD EPYC).", "r²SCAN+rVV10 force constants by finite differences in our DFT code, 10 runs (144 to 159 atoms): 241 to 2,910 s each on 16 vCPUs (AMD EPYC, AMD EPYC 9755, Intel Xeon 6975P-C).", "r²SCAN+rVV10 force constants by finite differences in our DFT code, 4 runs (8 to 15 atoms): 101 to 469 s each on 8 vCPUs (AMD EPYC, Intel Xeon).", "search for paths from the adsorbed complex with the learned potential PET-MAD and D3(BJ) (159 atoms): 1,959 s on 8 vCPUs (AMD EPYC).", "r²SCAN+rVV10 search for a saddle in our DFT code, with the learned potential PET-MAD choosing the steps (159 atoms): 260 s on 16 vCPUs (AMD EPYC 9755).", "HSE06-D3(BJ) single points on 4 structures in our DFT code, with a search for lower electronic states (159 atoms): 110 s on one H100.", "ωB97M-V single points on 4 structures in our DFT code, with a search for lower electronic states (159 atoms): 194 s on one H100."]}